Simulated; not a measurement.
{"material": "CoAl(110) on N-ended Ta₂N(11−21) (ε-Fe₂N structure)", "family": "metal films on conducting carbides and nitrides", "design": {"metal": "CoAl(110)", "substrate": "Ta2N(11-21):N"}, "interface": "CoAl(110) on N-ended Ta₂N(11−21) (ε-Fe₂N structure)", "metal_structure": "caesium chloride", "model": "A clean film on a clean face, at 0 K. It is strained to a common cell with at least six of its atoms to a layer, and never to a smaller one or a multiple of that, even where the two lattices match, so it usually meets the face at many different sites. The work of adhesion is the work to part them, or twice the metal's surface energy if that is less. The contact angle follows from it by the Young–Dupré equation.", "method": "r²SCAN+rVV10 with PAW at 450 eV, in the DFT code. The learned potential PET-MAD searched for the face's reconstruction and the film's placing, and DFT relaxed the lowest that it found, with the ceramic's lower half held and the film's outer layers rigid. There is no dipole correction. Each material's crystal and surface energy, and an insulator's band edges, were calculated once beforehand, and aren't among this design's timed runs.", "check_against_measurements": {"summary": "The work of adhesion was compared with published wetting, mostly read at second hand (Samsonov 1980, Xiao 1996, Nicholas 1998, Frage 2002, and others). Nearly all is of liquid drops, whose works were divided by 0.78, the median ratio of the liquids' measured tensions to the calculated surface energies. Only six pairs on these crystals were scored, too few for a verdict. Changes between Ag, Cu, Co and Ni on TiN were 0.89 J/m² off, against 1.68 for predicting none. The one change of substrate was 2.7 J/m² off, against a single doubtful angle for Co on ZrN, so the least change is supported only for a change of metal. On TiN and TiC, Ag, Cu, Co and Sn came out 0.5 to 1.2 J/m² too high. Pairs that reacted in the laboratory or were disputed were left out, though some are allowed here, such as Co on TiC. The angle was not scored, and the height is unchecked. Those six are all on the rock salt structure. Two that were found later, Cu on Mo₂C and Ag on Ti₂SnC, were missed by 0.1 and 0.2 J/m². The second was calculated to wet fully, so its value is just twice silver's surface energy. The other structures are unchecked, as are films of Sb, Bi and compounds.", "properties": {"work of adhesion": {"bar": "missed, with an error in a change of 1.30 J/m² where at most 0.45 was allowed, on 4 independent changes where 8 were needed", "least_change_taken_as_resolved": "1.5 J/m²"}}}, "warnings": ["This face's ending names its highest atoms, or an ionic crystal's highest cation, which needn't make up its whole outer plane.", "To fit the cell, the film is strained by over 7% in one direction, far more than a thick film would hold. The work to part is that strained film's, while the metal's surface energy, which sets the contact angle and caps the work of adhesion, is the unstrained one.", "The film is perfectly ordered, and none of its elements is let gather at a face. Its contact angle is only formal."], "work_of_adhesion_J_per_m2": 3.16, "work_to_part_J_per_m2": 3.16, "work_to_part_before_sides_relax_J_per_m2": 4.0, "work_to_part_by_PET_MAD_J_per_m2": 2.69, "given_back_as_sides_relax_J_per_m2": {"film": 0.26, "ceramic": 0.58}, "contact_angle_degrees": 80, "metal_surface_energy_J_per_m2": 2.67, "ceramic_surface_energy_mean_of_both_faces_J_per_m2": 2.89, "first_layer_above_highest_ceramic_atom_angstrom": 1.37, "first_layer_to_nearest_ceramic_atom": {"Al–Ta": {"least_angstrom": 2.76, "mean_angstrom": 2.83, "film_atoms": 9, "film_atoms_near_the_least": 9, "near_means_within_angstrom": 0.35}, "Al–N": {"least_angstrom": 1.92, "mean_angstrom": 2.4, "film_atoms": 9, "film_atoms_near_the_least": 4, "near_means_within_angstrom": 0.35}, "Co–Ta": {"least_angstrom": 2.63, "mean_angstrom": 2.72, "film_atoms": 9, "film_atoms_near_the_least": 9, "near_means_within_angstrom": 0.35}, "Co–N": {"least_angstrom": 1.89, "mean_angstrom": 2.37, "film_atoms": 9, "film_atoms_near_the_least": 5, "near_means_within_angstrom": 0.35}}, "in_the_top_angstrom_of_a_cell_of_the_bare_face": "4 N and 3 Ta", "area_angstrom2": 102.1, "film_principal_strains": [0.0816, -0.0658], "angle_as_laid_between_film_shortest_in_plane_bond_and_face_shortest_repeat_degrees": 0.0, "k_mesh": [3, 2, 1], "crystals": ["Ta₂N is indexed in P-31m, with a = 5.279 Å, c = 4.921 Å, as DFT relaxed it. It started from the Materials Project's entry mp-1079438, which PET-MAD relaxed first.", "CoAl is indexed in Pm-3m, with a = 2.818 Å, as DFT relaxed it. It started from the Materials Project's entry mp-284, which PET-MAD relaxed first."], "structure_relaxed_by_PET_MAD": {"cell_angstrom": [[-5.792, 7.075, 0.0], [-8.641, -7.075, 0.0], [0.0, 0.0, 26.733]], "elements": ["Ta", "Ta", "Ta", "Ta", "Ta", "Ta", "N", "N", "Ta", "Ta", "Ta", "Ta", "Ta", "Ta", "N", "N", "N", "N", "Ta", "Ta", "Ta", "Ta", "Ta", "Ta", "N", "N", "Ta", "Ta", "Ta", "Ta", "Ta", "Ta", "N", "N", "N", "N", "Ta", "Ta", "Ta", "Ta", "Ta", "Ta", "N", "N", "Ta", "Ta", "Ta", "Ta", "Ta", "Ta", "N", "N", "N", "N", "Ta", "Ta", "Ta", "Ta", "Ta", "Ta", "N", "N", "Ta", "Ta", "Ta", "Ta", "Ta", "Ta", "N", "N", "N", "N", "Al", "Al", "Al", "Al", "Al", "Al", "Al", "Al", "Al", "Co", "Co", "Co", "Co", "Co", "Co", "Co", "Co", "Co", "Al", "Al", "Al", "Al", "Al", "Al", "Al", "Al", "Al", "Co", "Co", "Co", "Co", "Co", "Co", "Co", "Co", "Co", "Al", "Al", "Al", "Al", "Al", "Al", "Al", "Al", "Al", "Co", "Co", "Co", "Co", "Co", "Co", "Co", "Co", "Co", "Al", "Al", "Al", "Al", "Al", "Al", "Al", "Al", "Al", "Co", "Co", "Co", "Co", "Co", "Co", "Co", "Co", "Co"], "positions_angstrom": [[-10.752, -2.985, 5.674], [-9.327, 4.09, 5.674], [-12.839, -0.51, 5.656], [-5.622, -0.51, 5.656], [-8.921, -5.29, 5.663], [-7.496, 1.785, 5.663], [-5.354, 1.575, 5.519], [-6.779, -5.5, 5.519], [-5.172, 3.654, 5.948], [-6.596, -3.421, 5.948], [-3.223, 1.327, 5.938], [-10.44, 1.327, 5.938], [-8.438, -1.02, 5.875], [-7.014, 6.055, 5.875], [-8.677, -3.132, 5.5], [-7.253, 3.943, 5.5], [-12.303, -2.165, 6.831], [-5.086, -2.165, 6.831], [-5.487, 1.43, 7.822], [-6.912, -5.645, 7.822], [-8.816, -3.296, 7.852], [-7.391, 3.779, 7.852], [-10.763, -0.922, 7.803], [-3.546, -0.922, 7.803], [-8.65, -1.154, 7.96], [-1.434, -1.154, 7.96], [-1.248, 0.986, 8.215], [-8.465, 0.986, 8.215], [-5.119, 5.686, 8.199], [-6.543, -1.389, 8.199], [-3.157, 3.332, 8.212], [-4.582, -3.743, 8.212], [-12.25, -0.181, 9.187], [-5.033, -0.181, 9.187], [-8.388, -4.898, 9.187], [-6.963, 2.177, 9.187], [-8.794, -1.297, 10.149], [-1.577, -1.293, 10.156], [-3.562, 1.079, 10.192], [-10.774, 1.082, 10.209], [-5.518, 3.39, 10.196], [-6.925, -3.694, 10.211], [-3.382, 3.172, 10.393], [-4.801, -3.909, 10.433], [-11.741, -1.806, 10.484], [-4.52, -1.814, 10.471], [-9.878, -4.198, 10.607], [-8.457, 2.874, 10.617], [-6.556, 0.528, 10.474], [-13.766, 0.53, 10.517], [-8.192, -2.819, 13.815], [-6.808, 4.182, 13.793], [-10.232, -0.503, 11.516], [-2.994, -0.505, 11.52], [-3.614, 2.957, 12.548], [-10.788, 2.961, 12.675], [-5.463, 5.34, 12.74], [-6.883, -1.724, 12.666], [-1.528, 0.598, 12.625], [-8.7, 0.551, 12.592], [-6.613, 0.358, 12.515], [-13.856, 0.4, 12.587], [-6.402, 2.434, 12.818], [-7.827, -4.593, 12.779], [-4.576, 0.064, 12.874], [-11.82, 0.037, 12.929], [-9.888, -2.224, 12.814], [-8.514, 4.892, 12.866], [-3.122, 1.359, 13.714], [-10.317, 1.28, 13.722], [-12.026, -2.045, 12.566], [-4.825, -2.014, 12.536], [-10.187, 8.542, 15.238], [-6.686, 6.089, 15.191], [-17.523, 3.841, 15.252], [-11.446, 6.106, 15.287], [-7.924, 3.702, 15.313], [-12.67, 3.714, 15.227], [-9.149, 1.389, 15.252], [-14.007, 1.279, 15.256], [-16.302, 6.133, 15.274], [-12.567, 8.38, 15.208], [-9.069, 6.1, 15.212], [-11.24, 10.783, 15.11], [-13.905, 5.992, 15.019], [-10.29, 3.797, 15.247], [-15.158, 3.707, 15.222], [-11.646, 1.527, 15.121], [-7.739, 8.381, 15.223], [-12.908, -0.95, 15.305], [-11.957, 9.626, 17.206], [-8.426, 7.282, 17.232], [-4.886, 4.91, 17.239], [-13.228, 7.233, 17.201], [-9.689, 4.947, 17.245], [-14.5, 4.907, 17.216], [-10.95, 2.573, 17.225], [-15.78, 2.547, 17.24], [-12.244, 0.235, 17.234], [-10.83, 7.298, 17.259], [-7.28, 4.924, 17.253], [-9.561, 9.664, 17.229], [-12.099, 4.91, 17.246], [-8.554, 2.542, 17.265], [-13.356, 2.553, 17.227], [-15.624, 7.279, 17.239], [-14.668, 0.201, 17.25], [-16.898, 4.919, 17.263], [-10.182, 8.457, 19.24], [-6.647, 6.099, 19.24], [-17.546, 3.741, 19.24], [-11.458, 6.099, 19.24], [-7.924, 3.741, 19.24], [-12.735, 3.741, 19.24], [-9.2, 1.382, 19.24], [-14.012, 1.382, 19.24], [-16.269, 6.099, 19.24], [-12.587, 8.457, 19.24], [-9.053, 6.099, 19.24], [-11.31, 10.815, 19.24], [-13.864, 6.099, 19.24], [-10.329, 3.741, 19.24], [-15.14, 3.741, 19.24], [-11.606, 1.382, 19.24], [-7.776, 8.457, 19.24], [-12.883, -0.976, 19.24], [-11.949, 9.636, 21.233], [-8.414, 7.278, 21.233], [-4.88, 4.92, 21.233], [-13.225, 7.278, 21.233], [-9.691, 4.92, 21.233], [-14.502, 4.92, 21.233], [-10.968, 2.562, 21.233], [-15.779, 2.562, 21.233], [-12.244, 0.203, 21.233], [-10.82, 7.278, 21.233], [-7.285, 4.92, 21.233], [-9.543, 9.636, 21.233], [-12.096, 4.92, 21.233], [-8.562, 2.562, 21.233], [-13.373, 2.562, 21.233], [-15.631, 7.278, 21.233], [-14.65, 0.203, 21.233], [-16.908, 4.92, 21.233]]}, "structure_relaxed_by_DFT": {"cell_angstrom": [[-5.792, 7.075, 0.0], [-8.641, -7.075, 0.0], [0.0, 0.0, 26.733]], "elements": ["Ta", "Ta", "Ta", "Ta", "Ta", "Ta", "N", "N", "Ta", "Ta", "Ta", "Ta", "Ta", "Ta", "N", "N", "N", "N", "Ta", "Ta", "Ta", "Ta", "Ta", "Ta", "N", "N", "Ta", "Ta", "Ta", "Ta", "Ta", "Ta", "N", "N", "N", "N", "Ta", "Ta", "Ta", "Ta", "Ta", "Ta", "N", "N", "Ta", "Ta", "Ta", "Ta", "Ta", "Ta", "N", "N", "N", "N", "Ta", "Ta", "Ta", "Ta", "Ta", "Ta", "N", "N", "Ta", "Ta", "Ta", "Ta", "Ta", "Ta", "N", "N", "N", "N", "Al", "Al", "Al", "Al", "Al", "Al", "Al", "Al", "Al", "Co", "Co", "Co", "Co", "Co", "Co", "Co", "Co", "Co", "Al", "Al", "Al", "Al", "Al", "Al", "Al", "Al", "Al", "Co", "Co", "Co", "Co", "Co", "Co", "Co", "Co", "Co", "Al", "Al", "Al", "Al", "Al", "Al", "Al", "Al", "Al", "Co", "Co", "Co", "Co", "Co", "Co", "Co", "Co", "Co", "Al", "Al", "Al", "Al", "Al", "Al", "Al", "Al", "Al", "Co", "Co", "Co", "Co", "Co", "Co", "Co", "Co", "Co"], "positions_angstrom": [[-10.752, -2.985, 5.674], [-9.327, 4.09, 5.674], [-12.839, -0.51, 5.656], [-5.622, -0.51, 5.656], [-8.921, -5.29, 5.663], [-7.496, 1.785, 5.663], [-5.354, 1.575, 5.519], [-6.779, -5.5, 5.519], [-5.172, 3.654, 5.948], [-6.596, -3.421, 5.948], [-3.223, 1.327, 5.938], [-10.44, 1.327, 5.938], [-8.438, -1.02, 5.875], [-7.014, 6.055, 5.875], [-8.677, -3.132, 5.5], [-7.253, 3.943, 5.5], [-12.303, -2.165, 6.831], [-5.086, -2.165, 6.831], [-5.487, 1.43, 7.822], [-6.912, -5.645, 7.822], [-8.816, -3.296, 7.852], [-7.391, 3.779, 7.852], [-10.763, -0.922, 7.803], [-3.546, -0.922, 7.803], [-8.65, -1.154, 7.96], [-1.434, -1.154, 7.96], [-1.248, 0.986, 8.215], [-8.465, 0.986, 8.215], [-5.119, 5.686, 8.199], [-6.543, -1.389, 8.199], [-3.157, 3.332, 8.212], [-4.582, -3.743, 8.212], [-12.25, -0.181, 9.187], [-5.033, -0.181, 9.187], [-8.388, -4.898, 9.187], [-6.963, 2.177, 9.187], [-8.8, -1.292, 10.144], [-1.597, -1.296, 10.135], [-3.541, 1.072, 10.185], [-10.774, 1.083, 10.211], [-5.506, 3.398, 10.176], [-6.919, -3.692, 10.197], [-3.383, 3.179, 10.412], [-4.803, -3.899, 10.444], [-11.749, -1.804, 10.496], [-4.518, -1.804, 10.495], [-9.888, -4.175, 10.568], [-8.468, 2.892, 10.582], [-6.532, 0.545, 10.496], [-13.764, 0.529, 10.52], [-8.201, -2.781, 13.837], [-6.799, 4.213, 13.798], [-10.229, -0.5, 11.507], [-2.996, -0.504, 11.509], [-3.593, 2.983, 12.556], [-10.765, 2.979, 12.68], [-5.448, 5.372, 12.75], [-6.876, -1.69, 12.685], [-1.547, 0.619, 12.602], [-8.721, 0.577, 12.578], [-6.615, 0.371, 12.531], [-13.842, 0.403, 12.6], [-6.398, 2.456, 12.807], [-7.851, -4.588, 12.744], [-4.577, 0.103, 12.855], [-11.806, 0.071, 12.902], [-9.888, -2.235, 12.791], [-8.523, 4.91, 12.878], [-3.118, 1.35, 13.727], [-10.307, 1.295, 13.744], [-12.031, -2.014, 12.578], [-4.827, -1.979, 12.544], [-10.198, 8.598, 15.221], [-6.685, 6.15, 15.185], [-17.534, 3.907, 15.241], [-11.453, 6.155, 15.251], [-7.932, 3.749, 15.31], [-12.662, 3.755, 15.209], [-9.138, 1.432, 15.254], [-14.007, 1.336, 15.248], [-16.304, 6.189, 15.259], [-12.565, 8.433, 15.165], [-9.05, 6.149, 15.2], [-11.237, 10.817, 15.106], [-13.92, 6.088, 15.051], [-10.299, 3.874, 15.186], [-15.175, 3.815, 15.233], [-11.659, 1.573, 15.106], [-7.73, 8.425, 15.212], [-12.91, -0.902, 15.25], [-11.948, 9.671, 17.188], [-8.416, 7.327, 17.216], [-4.875, 4.964, 17.208], [-13.219, 7.286, 17.181], [-9.68, 4.988, 17.218], [-14.485, 4.964, 17.207], [-10.942, 2.625, 17.194], [-15.769, 2.598, 17.218], [-12.242, 0.277, 17.202], [-10.819, 7.345, 17.227], [-7.266, 4.965, 17.221], [-9.547, 9.704, 17.203], [-12.084, 4.958, 17.222], [-8.549, 2.592, 17.243], [-13.351, 2.611, 17.201], [-15.625, 7.333, 17.216], [-14.659, 0.246, 17.236], [-16.89, 4.972, 17.246], [-10.171, 8.502, 19.22], [-6.636, 6.144, 19.22], [-17.535, 3.786, 19.22], [-11.447, 6.144, 19.22], [-7.913, 3.786, 19.22], [-12.724, 3.786, 19.22], [-9.19, 1.427, 19.22], [-14.001, 1.427, 19.22], [-16.259, 6.144, 19.22], [-12.576, 8.502, 19.22], [-9.042, 6.144, 19.22], [-11.3, 10.86, 19.22], [-13.853, 6.144, 19.22], [-10.319, 3.786, 19.22], [-15.13, 3.786, 19.22], [-11.595, 1.427, 19.22], [-7.765, 8.502, 19.22], [-12.872, -0.931, 19.22], [-11.938, 9.681, 21.213], [-8.404, 7.323, 21.213], [-4.869, 4.965, 21.213], [-13.215, 7.323, 21.213], [-9.68, 4.965, 21.213], [-14.491, 4.965, 21.213], [-10.957, 2.607, 21.213], [-15.768, 2.607, 21.213], [-12.234, 0.248, 21.213], [-10.809, 7.323, 21.213], [-7.275, 4.965, 21.213], [-9.532, 9.681, 21.213], [-12.086, 4.965, 21.213], [-8.551, 2.606, 21.213], [-13.362, 2.606, 21.213], [-15.62, 7.323, 21.213], [-14.639, 0.248, 21.213], [-16.897, 4.965, 21.213]]}, "notes_on_the_results": {"warnings": ["The ceramic's top, from which the height is taken, is at its highest N, and 0.24 Å above the bare face's. Of the atoms in its outer 1 Å, 4 of 8 N have risen by 0.13 to 0.24 Å, 7 of 10 Ta have risen by 0.13 to 0.22 Å and 4 of 8 N have sunk by 0.23 to 0.31 Å. The rest have kept their heights within 0.1 Å."]}, "run_times": ["search of a film's placings with PET-MAD (144 atoms): 97 s on 16 vCPUs (AMD EPYC).", "r²SCAN+rVV10 relaxation of a slab, 5 runs (72 to 144 atoms): 47 to 381 s each on 16 vCPUs (Intel Xeon)."]}